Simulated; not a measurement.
{"formula": "MnFeNiSn", "space_group": "F-43m", "property": "magnetic moments under pressure", "method": {"name": "r²SCAN, from cells of slightly less and more volume with the shape and atoms relaxed, at 0 K", "program": "dft", "known_error": "In our tests of r²SCAN on three strongly magnetic metals, the net moment's fall with pressure was within 12% of the measured one in two of them, but three times too small in YFe₂, and in 29 crystals whose d ln m/d ln V was 1 or more, another meta-GGA found no magnetic order in half, and typically differed by a factor of two in the rest."}, "notes": ["The values leave out spin–orbit coupling.", "The remaining notes are on the crystal's structure and ground state.", "r²SCAN puts the magnetic metals Cr, Fe and Co too low in energy beside many of their compounds, so one that has been made can seem unstable, most of all where that element is among its competing phases.", "r²SCAN can give a metal moments that are too large, or that the real one lacks, and can choose the wrong order."], "caution": "The crystal's structure or ground state is in some doubt; see the notes after the results.", "structure": {"cell": {"a": 6.032}, "sites": [["Mn", "4a", 0, 0, 0], ["Fe", "4c", 0.25, 0.25, 0.25], ["Ni", "4d", 0.75, 0.75, 0.75], ["Sn", "4b", 0.5, 0.5, 0.5]], "relaxed_in": "r²SCAN", "starting_structure": "a calculated one from the Open Quantum Materials Database"}, "values": {"log_moment_slope_with_log_volume": 0.74, "hydrostatic_bulk_modulus_GPa": 142}, "ground_state": {"method": "r²SCAN", "program": "dft", "energy_above_hull_meV_per_atom": 97, "magnetic_order": "ferrimagnetic"}, "notes_on_the_results": {"notes": ["With 2% less and more volume (steps of 0.02 in ln V), and the shape and atoms relaxed, in the same magnetic order, the pressure changes by +3.01 and −2.67 GPa, which is a bulk modulus of 142 GPa.", "The integral of the spin density's size, which is 1.62 μB per atom, changes by −1.40% when squeezed and by +1.58% when stretched, so d ln m/d ln V is 0.74. The net moment changes by −0.041 and +0.053 μB per formula unit.", "The remaining notes are on the crystal's structure and ground state.", "In its magnetic order, a distortion shifts atoms by up to 0.02 Å, which is averaged out in the structure that is given."]}, "run_times": {"this_property": ["r²SCAN relaxation in a fixed cell, 3 runs (16 atoms, 500 k-points, spin-polarised, 4 steps): 87 s to 1.8 min each on 16 vCPUs (Intel Xeon), summing to 5.1 min."]}}